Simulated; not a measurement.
{"formula": "C9H11MnN9O2", "space_group": "C2/c", "property": "relaxed structure and formation energy", "method": {"name": "r²SCAN+rVV10", "program": "dft", "known_error": "On molecular and organic crystals with hydrogen in our tests, none with a Hubbard U, it put 14 formation energies 0.1 eV per atom below their measured enthalpies, and made volumes 5% too small, on average. Its competing phases and elements may have used one too. Put on one zero, their energies agreed within 0.13 meV per atom in nine of ten, but about one magnetic run in fifty ended in another state."}, "notes": ["The hull is built from a list of measured and predicted phases of these elements, in the same method. Most of those were relaxed by a learned potential and then loosely by DFT, which in a few left the potential's cell as it was.", "In our tests the cohesive energies of 22 transition metals missed by 0.4 eV per atom on average, and a compound carries its elements' errors in proportion.", "The formation energy leaves out zero-point energy, which matters with so much hydrogen.", "An organic compound can lie far above the hull and still keep, since its bonds change only over high barriers.", "The groups are judged by their atoms' distances, and leave out bonds to metals.", "A label such as C1 counts that element's sites, in the structure's order.", "The formation energy is relative to antiferromagnetic δ-Mn (lower in r²SCAN+rVV10 than its usual form), graphite, O₂ molecules, N₂ molecules and H₂ molecules.", "Our list of phases has no other structure of this formula, so none was compared.", "r²SCAN makes azides too stable beside N₂. In our tests without dispersion, 11 metal azides all came out below their measured formation enthalpies (Gray and Waddington, 1956, Proc. R. Soc. Lond. A 235, 106), by 0.5 to 1.1 eV for each N₃ group. So an azide can seem stable though the real one would release energy by giving off N₂.", "Without a U, the gap in r²SCAN+rVV10 of a compound with moments on an open d shell can be several times too narrow.", "r²SCAN+rVV10 can choose the wrong magnetic order, or give one to a crystal that really has none."], "caution": "Some of these results are doubtful; see the notes after them.", "values": {"formation_energy_eV_per_atom": -0.034, "energy_above_hull_meV_per_atom": 364, "cohesive_energy_eV_per_atom": 4.64, "band_gap_eV": 1.64, "gap_is_direct": false, "least_direct_gap_eV": 1.77, "density_g_per_cm3": 1.8, "volume_Å3_per_atom": 9.57, "magnetic_order": "ferromagnetic", "kind_of_order_is_decided_in_this_method": false, "net_moment_μB_per_formula_unit": 5.0, "covalent_groups_of_non_metals_per_formula_unit": {"C9H11N3O2": 1, "N3": 2}, "dimensions_of_bonding": 1, "is_polar": false, "nearest_neighbours_Å": {"O–H": 0.99, "C–H": 1.08, "N–N": 1.15, "C–N": 1.29, "Mn–N": 2.28}, "neighbours": {"Mn": "7 N at 2.28 to 2.33 Å", "C1 and C3": "1 H at 1.08 Å and 2 C at 1.38 to 1.39 Å (C–C–C 118 to 120°)", "C2 and C4": "1 N at 1.29 to 1.34 Å and 2 C at 1.39 to 1.49 Å", "C5": "3 H at 1.09 Å and 1 C at 1.49 Å", "O": "1 H at 0.99 Å and 1 N at 1.37 Å", "N1": "2 C at 1.34 Å (120° apart) and 1 Mn at 2.29 Å", "N2": "1 N at 1.21 Å and 2 Mn at 2.28 and 2.32 Å", "N3": "2 N at 1.15 and 1.21 Å (178° apart)", "N4": "1 N at 1.15 Å", "N5": "1 C at 1.29 Å, 1 O at 1.37 Å (C–N–O 116°) and 1 Mn at 2.33 Å", "H1, H2, H4, H5 and H6": "1 C at 1.08 to 1.09 Å", "H3": "1 O at 0.99 Å, facing 1 N at 1.81 Å (O–H···N 151°)"}, "shortest_distances_of_other_pairs_Å": {"Mn–Mn": 3.58}, "lowest_mixture_of_other_formulas": [{"formula": "C3H6N6", "space_group": "P2_1/c", "share_of_atoms": 0.625, "formation_energy_eV_per_atom": -0.23}, {"formula": "C", "share_of_atoms": 0.146}, {"formula": "NH4CH2O2N", "space_group": "Ibam", "share_of_atoms": 0.115, "formation_energy_eV_per_atom": -0.731, "structure_is_from": "the Materials Project"}, {"formula": "Mn3O4", "space_group": "I4_1/amd", "share_of_atoms": 0.073, "formation_energy_eV_per_atom": -2.125}, {"formula": "NH3", "space_group": "P2_13", "share_of_atoms": 0.042, "formation_energy_eV_per_atom": -0.365, "structure_is_from": "the Materials Project"}], "energy_above_that_mixture_meV_per_atom": 364}, "structure": {"cell": {"a": 17.115, "b": 11.692, "c": 6.374, "beta": 106.22}, "sites": [["Mn", "4e", 0, 0.0697, 0.25], ["C", "4e", 0, 0.5015, 0.25], ["C", "8f", 0.0679, 0.323, 0.2527], ["C", "8f", 0.0706, 0.442, 0.2567], ["C", "8f", 0.1386, 0.2533, 0.2446], ["C", "8f", 0.2174, 0.3079, 0.2494], ["O", "8f", 0.1855, 0.0766, 0.2037], ["N", "4e", 0, 0.2654, 0.25], ["N", "8f", 0.0619, 0.0783, 0.6154], ["N", "8f", 0.0796, 0.1725, 0.6913], ["N", "8f", 0.0968, 0.2628, 0.7592], ["N", "8f", 0.123, 0.1457, 0.2235], ["H", "4e", 0, 0.5939, 0.25], ["H", "8f", 0.126, 0.4877, 0.2604], ["H", "8f", 0.1557, 0.0031, 0.1712], ["H", "8f", 0.21, 0.3607, 0.1034], ["H", "8f", 0.2375, 0.3637, 0.3922], ["H", "8f", 0.2363, 0.2559, 0.7475]], "relaxed_in": "r²SCAN+rVV10", "before_relaxation": {"source": "a measured one from the Crystallography Open Database", "space_group": "C2/c", "cell": {"a": 17.407, "b": 11.777, "c": 6.497, "beta": 105.73}, "sites": [["Mn", "4e", 0, 0.0696, 0.25], ["C", "4e", 0, 0.5026, 0.25], ["C", "8f", 0.0666, 0.3254, 0.25], ["C", "8f", 0.0694, 0.4437, 0.2536], ["C", "8f", 0.1365, 0.2555, 0.2409], ["C", "8f", 0.2144, 0.3102, 0.2441], ["O", "8f", 0.1849, 0.0809, 0.2056], ["N", "4e", 0, 0.2675, 0.25], ["N", "8f", 0.0613, 0.0775, 0.6112], ["N", "8f", 0.0795, 0.1714, 0.686], ["N", "8f", 0.0974, 0.2605, 0.7531], ["N", "8f", 0.1213, 0.1487, 0.2226], ["H", "4e", 0, 0.5833, 0.25], ["H", "8f", 0.1175, 0.4829, 0.2584], ["H", "8f", 0.1691, 0.0137, 0.1796], ["H", "8f", 0.2078, 0.3571, 0.1158], ["H", "8f", 0.232, 0.3581, 0.3717], ["H", "8f", 0.2455, 0.2487, 0.7529]]}}, "measured": ["Measured at 150 K: a = 17.407 Å, b = 11.777 Å, c = 6.497 Å and β = 105.73° (Escuer et al., Dalton Transactions, 2010; COD 7025071). The relaxed volume is 4.5% smaller. In the measured cell, the relaxed fractional coordinates put every atom but H within 0.07 Å of its measured place, and every H within 0.26 Å. A measured place of H is often rough, above all where it was found with X-rays, which hardly see H and put it too near the atom that it is bonded to."], "notes_on_the_results": {"notes": ["DFT reaches this structure both by itself and after a learned potential has taken the relaxation's first steps. No distortion of lower symmetry was looked for, except any that an order of spins or orbitals brings, so the crystal may be unstable against one.", "Another state ties with parallel spins, which are shown by convention.", "The strongest bonds, judged by their lengths, form chains, and the shortest contact between those is N–H at 2.35 Å. Between atoms other than H it is C–C at 3.19 Å.", "The magnetic order is undecided, since the lowest states are too close to rank with confidence.", "The band gap runs from the top of the valence bands at Γ in the majority spin to the bottom of the conduction bands at a point near k = (0.41, 0.67, −0.43) in the other. The least direct gap within one spin lies at a point near k = (0.7, 0, 0.21). Here k is in the reciprocal axes of the conventional cell."]}, "run_times": {"relaxation_and_ground_state": ["The learned potential PET-OMat, first guess at the structure, which DFT may not use (64 atoms): 40 s on 4 vCPUs (AMD EPYC).", "r²SCAN+rVV10 single point, 14 runs (spin-polarised): from 16 s (64 atoms, 24 k-points, light settings) to 31 s (128 atoms, 12 k-points, light settings) on 16 vCPUs (AMD EPYC), summing to 5.3 min.", "r²SCAN+rVV10 relaxation, 6 runs (spin-polarised): from 26 s (64 atoms, 24 k-points, 2 steps) to 1.8 min (128 atoms, 36 k-points, 2 steps) on 16 vCPUs (AMD EPYC), summing to 5.3 min.", "r²SCAN+rVV10 single point with band energies, 3 runs (64 atoms, 72 k-points, spin-polarised): from 43 s (bands at 15 k-points) to 1.7 min (bands at 70 k-points) on 16 vCPUs (AMD EPYC), summing to 3.3 min.", "Together these used 3.8 vCPU-hours."]}}